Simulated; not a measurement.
{"formula": "Y5Sb4Te", "space_group": "Immm", "property": "relaxed structure and formation energy", "method": {"name": "r²SCAN+rVV10", "program": "dft", "known_error": "On compounds with a large volume per atom in our tests, it missed measured formation enthalpies by 0.06 eV per atom and volumes by 1.7% on average. Its competing phases and elements may have used one too. Put on one zero, their energies agreed within 0.13 meV per atom in nine of ten, but about one magnetic run in fifty ended in another state."}, "notes": ["A learned potential took the relaxation's first steps, and DFT finished it. No distortion of lower symmetry was looked for, except any that an order of spins or orbitals brings, so the crystal may be unstable against one.", "The values with spin–orbit coupling rest on a further run, with no atom moved. All the others leave it out.", "The hull is built from a list of measured and predicted phases of these elements, in the same method. Most of those were relaxed by a learned potential and then loosely by DFT, which in a few left the potential's cell as it was.", "In our tests the cohesive energies of 22 transition metals missed by 0.4 eV per atom on average, and a compound carries its elements' errors in proportion.", "The states at the Fermi level are averaged over about 0.1 eV.", "A label such as Y1 counts that element's sites, in the structure's order.", "The formation energy is relative to hcp Y (ferromagnetic in r²SCAN+rVV10, unlike the real metal; the moments lower that metal by about 40 meV per Y atom), rhombohedral Sb and trigonal Te."], "structure": {"cell": {"a": 4.369, "b": 6.173, "c": 21.838}, "sites": [["Y", "2a", 0, 0, 0], ["Y", "4i", 0, 0, 0.1994], ["Y", "4i", 0, 0, 0.3955], ["Sb", "4j", 0.5, 0, 0.0989], ["Sb", "4j", 0.5, 0, 0.2993], ["Te", "2d", 0.5, 0, 0.5]], "relaxed_in": "r²SCAN+rVV10", "before_relaxation": {"source": "a calculated one from the Alexandria database", "space_group": "Immm", "cell": {"a": 4.389, "b": 6.2, "c": 21.948}, "sites": [["Y", "2a", 0, 0, 0], ["Y", "4i", 0, 0, 0.1994], ["Y", "4i", 0, 0, 0.3956], ["Sb", "4j", 0.5, 0, 0.0991], ["Sb", "4j", 0.5, 0, 0.2993], ["Te", "2d", 0.5, 0, 0.5]]}}, "values": {"formation_energy_eV_per_atom": -1.474, "energy_above_hull_meV_per_atom": 3, "cohesive_energy_eV_per_atom": 5.01, "band_gap_eV": 0.0, "states_at_fermi_level_per_eV_per_atom": 0.21, "unenhanced_sommerfeld_coefficient_mJ_per_K2_per_mol_of_atoms": 0.49, "density_g_per_cm3": 5.97, "volume_Å3_per_atom": 29.45, "magnetic_order": "none", "formation_energy_with_spin_orbit_eV_per_atom": -1.473, "band_gap_with_spin_orbit_eV": 0.0, "states_at_fermi_level_with_spin_orbit_per_eV_per_atom": 0.21, "dimensions_of_bonding": 3, "is_polar": false, "nearest_neighbours_Å": {"Y–Sb": 3.03, "Y–Te": 3.09}, "neighbours": {"Y1": "4 Sb at 3.07 Å and 2 Te at 3.09 Å", "Y2": "6 Sb (4 at 3.09 and 2 at 3.10 Å) [octahedron]", "Y3": "4 Sb (2 at 3.03 and 2 at 3.09 Å) and 2 Te at 3.16 Å", "Sb1": "6 Y (2 at 3.07, 2 at 3.09 and 2 at 3.10 Å) [octahedron]", "Sb2": "6 Y (2 at 3.03 and 4 at 3.09 Å) [octahedron]", "Te": "6 Y (2 at 3.09 and 4 at 3.16 Å) [TeY₆ octahedron]"}, "lowest_mixture_of_other_formulas": [{"formula": "Y6Sb5Te", "space_group": "C2/m", "share_of_atoms": 0.8, "formation_energy_eV_per_atom": -1.47, "structure_is_from": "Alexandria"}, {"formula": "Y3Sb2Te", "space_group": "Immm", "share_of_atoms": 0.2, "formation_energy_eV_per_atom": -1.506, "structure_is_from": "OQMD"}], "energy_above_that_mixture_meV_per_atom": 3}, "notes_on_the_results": {"notes": ["Another structure of this formula, one built by analogy with a form of Y₅Bi₄Te, in space group I4/m, lies 3 meV per atom below the crystal, which counts as a tie, and has nearly the same volume.", "The relaxed crystal is itself among the listed phases, one from Alexandria.", "No lower state came from starting with parallel spins."]}, "run_times": {"relaxation_and_ground_state": ["The learned potential PET-MAD, first guess at the structure, which DFT may not use (10 atoms): 16 s on 4 vCPUs (AMD EPYC).", "r²SCAN+rVV10 single point, 2 runs (10 atoms): 14 s (120 k-points, light settings) and 18 s (36 k-points, spin-polarised) on 4 vCPUs (AMD EPYC).", "r²SCAN+rVV10 single point, 3 runs (10 atoms): from 9 s to 12 s (both of those: 120 k-points, spin-polarised, light settings) on 16 vCPUs (AMD EPYC), summing to 32 s.", "r²SCAN+rVV10 relaxation (10 atoms, 120 k-points, 4 steps): 14 s on 16 vCPUs (AMD EPYC).", "r²SCAN+rVV10 single point with band energies (10 atoms, 160 k-points, bands at 156 k-points): 20 s on 16 vCPUs (AMD EPYC).", "r²SCAN+rVV10 single point with density of states (10 atoms, 100 k-points, 800-point k-mesh for the density of states): 12 s on 16 vCPUs (AMD EPYC).", "r²SCAN+rVV10+SOC single point with density of states (10 atoms, 100 k-points, 800-point k-mesh for the density of states): 47 s on 16 vCPUs (AMD EPYC).", "Together these used 37 vCPU-minutes."]}}